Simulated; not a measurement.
{"formula": "Al2S2ICl", "space_group": "Cm", "property": "refractive index and optical absorption", "method": {"name": "r²SCAN+rVV10 by independent particles, moved to HSE06's gap, without excitons, local fields, phonons or spin–orbit coupling", "program": "dft", "known_error": "In our tests on 54 crystals with direct gaps over 1.2 eV, it missed the refractive index measured below the gap by 3% on average, while Abbe numbers were about a quarter too high, and absorption near the edge was often only half the measured."}, "notes": ["Local fields would lower the index and the absorption most for light polarised perpendicular to its chains. If p, d or f levels of I form a band edge, spin–orbit coupling mixes them, which can brighten a weak or forbidden transition, though not one that parity forbids, and can shrink the spread between polarisations.", "The onsets share the error of HSE06's gap. In our tests on 150 semiconductors to which it gave 1 to 4 eV, HSE06 missed the measured gap by 0.3 eV on average, and was up to about 1 eV too narrow in ionic ones.", "Coordinates of k are in the reciprocal axes of the conventional cell.", "The remaining notes are on the crystal's structure and ground state.", "The gap in r²SCAN+rVV10 is typically 20 to 30% too narrow, by our tests."], "caution": "Some of these results are doubtful; see the notes after them.", "structure": {"cell": {"a": 14.217, "b": 3.743, "c": 6.861, "beta": 115.02}, "sites": [["Al", "2a", 0, 0, 0], ["Al", "2a", 0.3518, 0, 0.09], ["S", "2a", 0.5302, 0, 0.2134], ["S", "2a", 0.8198, 0, 0.8758], ["I", "2a", 0.2875, 0, 0.3719], ["Cl", "2a", 0.0608, 0, 0.7693]], "relaxed_in": "r²SCAN+rVV10", "starting_structure": "a calculated one from the Open Quantum Materials Database"}, "values": {"refractive_index_at_long_wavelengths": 1.98, "electronic_permittivity": 3.9, "refractive_index_at_589_nm": 2.03, "refractive_index_at_589_nm_by_polarisation": {"at 53° from a": 1.96, "along b": 2.03, "at 28° from c": 2.1}, "birefringence_at_long_wavelengths": 0.121, "birefringence_at_589_nm": 0.133, "abbe_number": 26, "onset_of_direct_absorption_at_1_per_μm_eV": 4.36, "onset_above_band_gap_eV": 1.59, "onset_of_direct_absorption_at_10_per_μm_eV": 5.45, "direct_absorption_at_589_nm_per_μm": 0, "efficiency_of_an_ideal_solar_cell_0.5_μm_thick_by_direct_absorption_percent": 0.6}, "ground_state": {"method": "r²SCAN+rVV10", "program": "dft", "energy_above_hull_meV_per_atom": 46, "magnetic_order": "none"}, "notes_on_the_results": {"notes": ["Every transition is moved up by 0.49 eV, which makes the least direct gap 2.78 eV, as in HSE06. That is also its band gap, to within 0.02 eV.", "The transition across r²SCAN+rVV10's least direct gap, at the zone-boundary point k = (1, 0, 0), is weak: its Kane energy 2|p|²/m is 0.02 eV, as a mean over polarisations. The first transition at that point whose mean Kane energy is 1 eV or more lies 2.91 eV higher.", "Direct absorption that is under 1 per μm, but can still matter in a thick piece, begins at the least direct gap of 2.78 eV.", "Some polarisation reaches 1 per μm at 4.14 eV, and at 4.67 eV all of them do, a spread of 0.53 eV. The first polarisation lies at 6° from c and the last perpendicular to the bc plane, 85° apart.", "Up to 10 eV, the mean ε₂, smoothed by 0.1 eV, has a peak of 7.8 at 7.1 eV.", "Sunlight (AM1.5G) offers 3.3 mA/cm² above the band gap of 2.77 eV, of which a film 500 nm thick on a mirror, with no reflection at its front, absorbs 0.3. With only the radiative loss of a perfect absorber with that gap, a film's efficiency would be 0.6%.", "Spin–orbit coupling, which is left out, narrows the least direct gap by 0.06 eV, and may move the onsets by as much. The Abbe number would be lower, with the edge so near to blue light.", "The remaining notes are on the crystal's structure and ground state.", "The crystal's relaxation moved far from the starting structure."]}, "run_times": {"this_property": ["HSE06 single point with band energies (6 atoms, 72 k-points, bands at 5 k-points): 10 s on 16 vCPUs (AMD EPYC).", "r²SCAN+rVV10 single point with independent-particle optics (6 atoms, 108 k-points, 52 bands, k·p interpolation between the k-points): 44 s on 4 vCPUs (Intel Xeon).", "r²SCAN+rVV10 single point with independent-particle optics (6 atoms, 108 k-points, 1 k-point for the optics, 12 empty bands): 16 s on 4 vCPUs (AMD EPYC).", "Together these used 6.7 vCPU-minutes."]}}